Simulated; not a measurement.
{"molecule": "PtOBr", "what": "How bromooxoplatinum ionises, takes up an electron and breaks into ions, in the gas", "formula": "BrOPt", "about": "Each species is calculated as one molecule in vacuum, in its lowest form found. Molecules are chosen to fill series, and some have never been made.", "series": ["The ions of MOBr, in the gas", "The ions of Pt(O)X, in the gas", "The ions of PtOBrₙ, in the gas", "Ions by the loss of O from MOBr, in the gas", "Ions by the loss of O from Pt(O)X, in the gas", "Ions by the loss of O from PtOBrₙ, in the gas", "Ions by the loss of Br from MOBr, in the gas", "Ions by the loss of X from Pt(O)X, in the gas"], "method": {"program": "PySCF 2.15.1, with density fitting. Our own code converges most of its orbitals, by direct minimisation, moves the atoms, and does some of its sums in a faster order.", "structures": "Relaxed in ωB97X-D3(BJ) and def2-TZVP (def2-SVP on C and H past 12 atoms), with core potentials beyond Kr, and with diffuse s and p functions for an anion. Differences of its forces gave the harmonic vibrations. Hirshfeld's charges and spins rest on spherical, spin-restricted Hartree–Fock atoms in their ground configurations, with fractional fillings.", "search": "A neutral's shapes, conformers and spins were searched with the learned potential OrbMol-v2, and then with DFT. Each ion was relaxed in its likely spins, first in def2-SVP, from the neutral's structure, from forms that the potential proposed and, with up to 8 atoms, from stretched and bent ones. It's the lowest form that any start reached, even if its bonds changed. Other isomers weren't searched for, and may lie lower.", "energies": "Differences of single points on those structures, with all electrons and scalar relativity (X2C), in x2c-TZVPPall with diffuse s, p and d functions (on H, x2c-TZVPall with a diffuse s). Each electronic state is the lowest found in ωB97X-D3(BJ), and the other methods start from it. Open shells are unrestricted, and so is a singlet where that was found to lower it. The main method is ωB97M-V, whose VV10 term is added after convergence, and B2GP-PLYP is a double hybrid. Each species has the spin that is lowest in ωB97M-V, unless all three other functionals put another lower. PBE0, and r²SCAN more so, tend to spread a hole or an extra electron too widely, which makes such ions too stable. An anion counts only if it holds its electron, in ωB97M-V and at its own structure, since the energy of one that doesn't depends on the basis.", "CCSD(T)": "On BHandHLYP's determinant of the same state, in x2c-QZVPPall with diffuse s to f functions (on H, x2c-TZVPPall with diffuse s and p). The empty orbitals are cut to the natural ones with fillings over about 10⁻⁴, and MP2 adds the rest. The valence is correlated, with the outer core of groups 1 to 12 and the filled d shell of groups 13 and 14. It isn't extrapolated to a complete basis.", "shared_terms": "Every method's value includes the same spin–orbit shift, from two-component X2C with Boettger's screening, in a split-valence basis, with 30% exact and 70% non-collinear Slater exchange, whose spin part is scaled where a transition metal's spin would otherwise change. In tests that scaling itself lowered a state by up to 0.14 eV (2% of an ionisation energy), and which states had it isn't recorded. The shift can also miss much of a degenerate level's lowering, which matters most in small radicals of heavy metals. Adiabatic values and thresholds are for 0 K, with the same unscaled zero-point energies. Vertical ones have none. An affinity is positive where the anion lies below the neutral.", "neutrals_whose_search_was_refined_in_PBE0-D3(BJ)_in_dft": ["PtBr"]}, "checks_against_measurements": ["On 24 measured vertical ionisation energies of transition metals' compounds (d⁰ and d¹⁰ halides and oxides, metallocenes and two carbonyls), ωB97M-V is off by a mean of 0.22 eV (2.3%), which passes the limit of 5% that was set beforehand, as do its trends. It had no case like this one, so this counts as unchecked.", "On 23 measured adiabatic ionisation energies of transition metals' compounds (small oxides, carbonyls, Cp compounds and three monofluorides), ωB97M-V is off by a mean of 0.22 eV (2.9%), which passes the limit of 5% that was set beforehand, as do its trends. It had no case like this one, so this counts as unchecked.", "On 36 measured adiabatic electron affinities of transition metals' compounds (mostly oxides and carbonyls, with only two halides), ωB97M-V is off by a mean of 0.20 eV (9.8%), which passes the limit of 12% that was set beforehand, as do its trends. It had no case like this one, so this counts as unchecked.", "On 14 measured vertical detachment energies (two thirds of them of metal halides' closed-shell anions), ωB97M-V is off by a mean of 0.13 eV (2.7%), but that is too few to judge. It gave no value for 1 more. Its mean signed error is -2.0%, and its largest is 0.22 eV. Its differences between related molecules are 17% off, and 5 of the 5 that are clearly not zero have the right sign. The other methods' mean errors are PBE0-D3(BJ) 11.1% on 14, r²SCAN-D4 15.0% on 14, B2GP-PLYP-D3(BJ) 5.4% on 14, CCSD(T) 1.2% on 14.", "On 16 measured thresholds of dissociative ionisation (of halomethanes, three hydrides and three carbonyls), ωB97M-V is off by a mean of 0.25 eV (2.1%), which passes the limit of 3% that was set beforehand, as do its trends. It had no case like this one, so this counts as unchecked.", "Vertical affinities and the other thresholds have no check of their own."], "check_of_the_search": "120 of these molecules, of up to 25 atoms, were drawn at random and calculated again from other starts, with twice the search. Of 63 main-group ones, 59 kept their ionisation energies and adiabatic affinity within 0.05 eV (about 0.5% of an ionisation energy), and in 1 a value changed by over 0.2 eV or only one search found the ion. Of 57 with a transition metal, 54 kept their ionisation energies and adiabatic affinity within 0.05 eV (about 0.5% of an ionisation energy), and in none a value changed by over 0.2 eV or only one search found the ion.", "check_in_a_second_code": "Psi4 1.11 repeated ωB97M-V's single points for 56 small molecules drawn at random, from its own first guess and with no search for the electronic state. Of 99 adiabatic ionisation energies and affinities, 88 agree within 0.02 eV (about 0.2% of an ionisation energy, or 1% of an affinity), and 9 differ by over 0.1 eV. In 8 of those Psi4's total energies are the higher, as they would be if it stopped in a higher state. The median difference is 0.3 meV. ", "doubts": ["Some of these results are doubtful; see the notes after them."], "ionisation": {"vertical_ionisation_energy": {"eV": {"ωB97M-V": 10.19, "PBE0-D3(BJ)": 10.11, "r²SCAN-D4": 10.1, "B2GP-PLYP-D3(BJ)": 10.4, "CCSD(T)": 10.28}, "agreement": "They agree on its sign, and span 0.30 eV (3% of ωB97M-V's).", "of_which_eV": {"spin–orbit": -0.02}}, "adiabatic_ionisation_energy": {"eV": {"ωB97M-V": 10.21, "PBE0-D3(BJ)": 10.1, "r²SCAN-D4": 10.08, "B2GP-PLYP-D3(BJ)": 10.07, "CCSD(T)": 10.23}, "agreement": "They agree on its sign, and span 0.16 eV (2% of ωB97M-V's).", "of_which_eV": {"zero-point": 0.0, "spin–orbit": 0.1}}, "the_ion's_relaxation_from_the_neutral's_structure_in_ωB97M-V_eV": -0.11, "the_orbital_that_is_emptied_in_ωB97M-V": {"percent_on": {"Pt 5d": 38, "Pt 6s": 30, "O 2p": 26}, "rms_radius_Å": 1.5, "without_that_electron_it_is_a": "triplet"}}, "attachment": {"vertical_electron_affinity": {"eV": {"ωB97M-V": 2.98, "PBE0-D3(BJ)": 2.89, "r²SCAN-D4": 2.76, "B2GP-PLYP-D3(BJ)": 3.07, "CCSD(T)": 2.89}, "agreement": "They agree on its sign, and span 0.31 eV (10% of ωB97M-V's).", "of_which_eV": {"spin–orbit": -0.17}}, "adiabatic_electron_affinity": {"eV": {"ωB97M-V": 3.58, "PBE0-D3(BJ)": 3.47, "r²SCAN-D4": 3.38, "B2GP-PLYP-D3(BJ)": 3.73, "CCSD(T)": 3.54}, "agreement": "They agree on its sign, and span 0.35 eV (10% of ωB97M-V's).", "of_which_eV": {"zero-point": 0.0, "spin–orbit": -0.2}}, "anion's_vertical_detachment_energy": {"eV": {"ωB97M-V": 3.7, "PBE0-D3(BJ)": 3.66, "r²SCAN-D4": 3.77, "B2GP-PLYP-D3(BJ)": 3.98, "CCSD(T)": 3.89}, "agreement": "They agree on its sign, and span 0.32 eV (9% of ωB97M-V's).", "of_which_eV": {"spin–orbit": -0.11}}, "the_ion's_relaxation_from_the_neutral's_structure_in_ωB97M-V_eV": -0.63, "the_extra_electron's_orbital_in_the_relaxed_anion_in_ωB97M-V": {"percent_on": {"Pt 6s": 43, "Pt 5d": 41, "O 2p": 14}, "rms_radius_Å": 1.5, "without_that_electron_it_is_a": "quartet"}}, "breaking": {"a_threshold_is": "The least energy that an electron has to bring, for two parts at rest in their lowest forms. An ion can appear later than that, since no barrier or rate of breaking is calculated, and attachment happens only at the molecule's resonances, which aren't calculated either. A negative threshold means that the step gives out energy. To break a bond into neutrals or an ion pair, an electron usually has to excite the molecule first, which can take several eV more than the energy given. Only the breaks that are listed were calculated, and another, such as one within a ligand or the loss of H2 or HX, may need less.", "breaks": [{"parts": [{"species": "PtBr", "name": "platinum monobromide", "spins": {"PtBr": "doublet", "PtBr⁺": "triplet", "PtBr⁻": "singlet"}, "in_ωB97M-V_eV": {"adiabatic ionisation energy": 9.34, "adiabatic electron affinity": 2.04}}, {"species": "O", "name": "oxygen atom", "spins": {"O": "triplet", "O⁺": "quartet", "O⁻": "doublet"}, "in_ωB97M-V_eV": {"adiabatic ionisation energy": 13.79, "adiabatic electron affinity": 1.47}}], "thresholds": [{"bond dissociation energy at 0 K": "PtOBr → PtBr + O", "eV": {"ωB97M-V": 3.52, "PBE0-D3(BJ)": 3.88, "r²SCAN-D4": 4.68, "B2GP-PLYP-D3(BJ)": 3.82, "CCSD(T)": 3.99}, "agreement": "They agree on its sign, and span 1.16 eV (33% of ωB97M-V's).", "of_which_eV": {"zero-point": -0.06, "spin–orbit": -0.03}}, {"dissociative ionisation": "e⁻ + PtOBr → PtBr⁺ + O + 2 e⁻", "eV": {"ωB97M-V": 12.86, "PBE0-D3(BJ)": 13.12, "r²SCAN-D4": 13.79, "B2GP-PLYP-D3(BJ)": 13.14, "CCSD(T)": 13.3}, "agreement": "They agree on its sign, and span 0.93 eV (7% of ωB97M-V's).", "of_which_eV": {"zero-point": -0.06, "spin–orbit": -0.08}, "dissociation_energy_of_PtOBr⁺_into_these_in_ωB97M-V_eV": 2.65}, {"dissociative ionisation": "e⁻ + PtOBr → PtBr + O⁺ + 2 e⁻", "eV": {"ωB97M-V": 17.31, "PBE0-D3(BJ)": 17.71, "r²SCAN-D4": 18.36, "B2GP-PLYP-D3(BJ)": 17.47, "CCSD(T)": 17.49}, "agreement": "They agree on its sign, and span 1.05 eV (6% of ωB97M-V's).", "of_which_eV": {"zero-point": -0.06, "spin–orbit": -0.03}, "dissociation_energy_of_PtOBr⁺_into_these_in_ωB97M-V_eV": 7.1}, {"dissociative attachment": "e⁻ + PtOBr → PtBr⁻ + O", "eV": {"ωB97M-V": 1.49, "PBE0-D3(BJ)": 1.72, "r²SCAN-D4": 2.32, "B2GP-PLYP-D3(BJ)": 1.45, "CCSD(T)": 1.57}, "agreement": "They agree on its sign, and span 0.87 eV (58% of ωB97M-V's).", "of_which_eV": {"zero-point": -0.06, "spin–orbit": 0.31}, "dissociation_energy_of_PtOBr⁻_into_these_in_ωB97M-V_eV": 5.06}, {"dissociative attachment": "e⁻ + PtOBr → PtBr + O⁻", "eV": {"ωB97M-V": 2.05, "PBE0-D3(BJ)": 2.51, "r²SCAN-D4": 3.19, "B2GP-PLYP-D3(BJ)": 2.45, "CCSD(T)": 2.59}, "agreement": "They agree on its sign, and span 1.14 eV (56% of ωB97M-V's).", "of_which_eV": {"zero-point": -0.06, "spin–orbit": -0.03}, "dissociation_energy_of_PtOBr⁻_into_these_in_ωB97M-V_eV": 5.63}, {"ion pair": "e⁻ + PtOBr → PtBr⁺ + O⁻ + e⁻", "eV": {"ωB97M-V": 11.39, "PBE0-D3(BJ)": 11.76, "r²SCAN-D4": 12.3, "B2GP-PLYP-D3(BJ)": 11.76, "CCSD(T)": 11.91}, "agreement": "They agree on its sign, and span 0.91 eV (8% of ωB97M-V's).", "of_which_eV": {"zero-point": -0.06, "spin–orbit": -0.08}}]}, {"parts": [{"species": "PtO", "name": "platinum monoxide", "spins": {"PtO": "triplet", "PtO⁺": "quartet", "PtO⁻": "doublet"}, "in_ωB97M-V_eV": {"adiabatic ionisation energy": 9.63, "adiabatic electron affinity": 2.1}}, {"species": "Br", "name": "bromine atom", "spins": {"Br": "doublet", "Br⁺": "triplet", "Br⁻": "singlet"}, "in_ωB97M-V_eV": {"adiabatic ionisation energy": 11.71, "adiabatic electron affinity": 3.23}}], "thresholds": [{"bond dissociation energy at 0 K": "PtOBr → PtO + Br", "eV": {"ωB97M-V": 2.75, "PBE0-D3(BJ)": 2.89, "r²SCAN-D4": 3.04, "B2GP-PLYP-D3(BJ)": 2.61, "CCSD(T)": 2.79}, "agreement": "They agree on its sign, and span 0.43 eV (16% of ωB97M-V's).", "of_which_eV": {"zero-point": -0.02, "spin–orbit": 0.01}}, {"dissociative ionisation": "e⁻ + PtOBr → PtO⁺ + Br + 2 e⁻", "eV": {"ωB97M-V": 12.38, "PBE0-D3(BJ)": 12.68, "r²SCAN-D4": 13.1, "B2GP-PLYP-D3(BJ)": 12.73, "CCSD(T)": 12.72}, "agreement": "They agree on its sign, and span 0.72 eV (6% of ωB97M-V's).", "of_which_eV": {"zero-point": -0.03, "spin–orbit": 0.08}, "dissociation_energy_of_PtOBr⁺_into_these_in_ωB97M-V_eV": 2.17}, {"dissociative ionisation": "e⁻ + PtOBr → PtO + Br⁺ + 2 e⁻", "eV": {"ωB97M-V": 14.46, "PBE0-D3(BJ)": 14.64, "r²SCAN-D4": 14.85, "B2GP-PLYP-D3(BJ)": 14.28, "CCSD(T)": 14.46}, "agreement": "They agree on its sign, and span 0.57 eV (4% of ωB97M-V's).", "of_which_eV": {"zero-point": -0.02, "spin–orbit": -0.04}, "dissociation_energy_of_PtOBr⁺_into_these_in_ωB97M-V_eV": 4.25}, {"dissociative attachment": "e⁻ + PtOBr → PtO⁻ + Br", "eV": {"ωB97M-V": 0.64, "PBE0-D3(BJ)": 0.82, "r²SCAN-D4": 0.96, "B2GP-PLYP-D3(BJ)": 0.56, "CCSD(T)": 0.59}, "agreement": "They agree on its sign, and span 0.40 eV (62% of ωB97M-V's).", "of_which_eV": {"zero-point": -0.03, "spin–orbit": -0.22}, "dissociation_energy_of_PtOBr⁻_into_these_in_ωB97M-V_eV": 4.22}, {"dissociative attachment": "e⁻ + PtOBr → PtO + Br⁻", "eV": {"ωB97M-V": -0.48, "PBE0-D3(BJ)": -0.37, "r²SCAN-D4": -0.29, "B2GP-PLYP-D3(BJ)": -0.63, "CCSD(T)": -0.47}, "agreement": "They agree on its sign, and span 0.34 eV (71% of ωB97M-V's).", "of_which_eV": {"zero-point": -0.02, "spin–orbit": 0.17}, "dissociation_energy_of_PtOBr⁻_into_these_in_ωB97M-V_eV": 3.1}, {"ion pair": "e⁻ + PtOBr → PtO⁺ + Br⁻ + e⁻", "eV": {"ωB97M-V": 9.15, "PBE0-D3(BJ)": 9.42, "r²SCAN-D4": 9.78, "B2GP-PLYP-D3(BJ)": 9.5, "CCSD(T)": 9.46}, "agreement": "They agree on its sign, and span 0.63 eV (7% of ωB97M-V's).", "of_which_eV": {"zero-point": -0.03, "spin–orbit": 0.23}}]}], "notes": ["In ωB97M-V the lowest dissociative ionisation here is e⁻ + PtOBr → PtO⁺ + Br + 2 e⁻, at 12.38 eV. It's the lowest in the other methods too.", "In ωB97M-V the lowest dissociative attachment here is e⁻ + PtOBr → PtO + Br⁻, at -0.48 eV. It's the lowest in the other methods too."]}, "structures": [{"species": "PtOBr", "spin": "doublet", "⟨S²⟩_in_ωB97M-V": 0.93, "spins_relaxed": ["doublet", "quartet"], "electronic_energies_of_other_low_spins_over_this_one_eV": {"quartet": {"ωB97M-V": -0.02, "PBE0-D3(BJ)": 0.05, "r²SCAN-D4": 0.26, "B2GP-PLYP-D3(BJ)": 0.09}}, "starts_relaxed": {"by the learned potential": 18, "by DFT": 10}, "in_ωB97X-D3(BJ)": {"parts": [{"part": "Pt", "count": 1, "Hirshfeld_charge_e": 0.35, "Hirshfeld_spin": 0.34}, {"part": "O", "count": 1, "distances_Å": {"Pt–O": 1.718}, "Hirshfeld_charge_e": -0.21, "Hirshfeld_spin": 0.68}, {"part": "Br", "count": 1, "distances_Å": {"Pt–Br": 2.299}, "Hirshfeld_charge_e": -0.14, "Hirshfeld_spin": -0.01}], "angles_degrees": {"Br–Pt–O": [143]}, "zero_point_energy_eV": 0.079, "harmonic_wavenumbers_cm⁻¹": "98 286 891", "atoms_Å": "Pt 0.000 0.000 0.000; O -1.582 -0.033 0.668; Br 1.438 -1.166 -1.362"}}, {"species": "PtOBr⁺", "spin": "triplet", "⟨S²⟩_in_ωB97M-V": 2.03, "spins_relaxed": ["singlet", "triplet", "quintet", "septet"], "electronic_energies_of_other_low_spins_over_this_one_eV": {"singlet": {"ωB97M-V": 0.35, "PBE0-D3(BJ)": 0.43, "r²SCAN-D4": 0.48, "B2GP-PLYP-D3(BJ)": 0.81, "note": "This is a mixture of spins (⟨S²⟩ is 1.72 in ωB97M-V), so the pure singlet's gap may differ much."}, "quintet": {"ωB97M-V": 0.52, "PBE0-D3(BJ)": 0.81, "r²SCAN-D4": 1.16, "B2GP-PLYP-D3(BJ)": 0.94}}, "starts_relaxed": {"by the learned potential": 80, "by DFT": 25}, "in_ωB97X-D3(BJ)": {"parts": [{"part": "Pt", "count": 1, "Hirshfeld_charge_e": 0.82, "Hirshfeld_spin": 0.89}, {"part": "O", "count": 1, "distances_Å": {"Pt–O": 1.7}, "Hirshfeld_charge_e": 0.01, "Hirshfeld_spin": 1.03}, {"part": "Br", "count": 1, "distances_Å": {"Pt–Br": 2.271}, "Hirshfeld_charge_e": 0.17, "Hirshfeld_spin": 0.08}], "angles_degrees": {"Br–Pt–O": [115]}, "zero_point_energy_eV": 0.084, "harmonic_wavenumbers_cm⁻¹": "125 307 916", "atoms_Å": "Pt 0.000 0.000 0.000; O -1.395 -0.375 -0.896; Br 1.839 0.477 -1.246"}}, {"species": "PtOBr⁻", "spin": "triplet", "⟨S²⟩_in_ωB97M-V": 2.02, "spins_relaxed": ["singlet", "triplet"], "electronic_energies_of_other_low_spins_over_this_one_eV": {"singlet": {"ωB97M-V": 0.35, "PBE0-D3(BJ)": 0.31, "r²SCAN-D4": 0.3, "B2GP-PLYP-D3(BJ)": 0.29, "note": "This is a mixture of spins (⟨S²⟩ is 1.01 in ωB97M-V), so the pure singlet's gap may differ much. It's probably about twice as large."}}, "starts_relaxed": {"by the learned potential": 44, "by DFT": 16}, "in_ωB97X-D3(BJ)": {"parts": [{"part": "Pt", "count": 1, "Hirshfeld_charge_e": -0.1, "Hirshfeld_spin": 1.02}, {"part": "O", "count": 1, "distances_Å": {"Pt–O": 1.777}, "Hirshfeld_charge_e": -0.43, "Hirshfeld_spin": 0.86}, {"part": "Br", "count": 1, "distances_Å": {"Pt–Br": 2.416}, "Hirshfeld_charge_e": -0.47, "Hirshfeld_spin": 0.12}], "angles_degrees": {"Br–Pt–O": [180]}, "zero_point_energy_eV": 0.082, "harmonic_wavenumbers_cm⁻¹": "125 126 229 848", "atoms_Å": "Pt 0.000 0.000 0.000; O 0.976 -1.468 0.224; Br -1.327 1.996 -0.303"}}], "notes_on_the_results": {"doubts": ["ωB97M-V is 0.54 eV from CCSD(T) for e⁻ + PtOBr → PtBr + O⁻ (and over 0.35 eV for 3 more thresholds), so the main value is unsure.", "CCSD(T) is unsure, since its triples move it by 0.67 eV for e⁻ + PtOBr → PtBr + O⁺ + 2 e⁻ (and over 0.6 eV for 2 more thresholds).", "The spin–orbit shift, which is only rough for a transition metal's ions, is 0.31 eV for e⁻ + PtOBr → PtBr⁻ + O.", "The methods disagree on the spin of PtOBr: the quartet is lower in ωB97M-V, by up to 0.02 eV. The relaxed PtOBr is taken as the doublet in every method.", "In ωB97M-V, PtOBr is a mixture of spins (⟨S²⟩ is 0.93, against 0.75 for a pure doublet), and no energy is corrected for that.", "In ωB97M-V, PtOBr⁺ at the neutral's structure is a mixture of spins (⟨S²⟩ is 2.34, against 2.00 for a pure triplet), and no energy is corrected for that."]}, "run_times": ["search over shapes, conformers and spins, with the learned potential OrbMol-v2, 2 runs (2 to 3 atoms): 11 to 13 s each on 4 vCPUs (AMD EPYC).", "ωB97X-D3(BJ) relaxations of a neutral species, with its vibrations, and its single points in four functionals and with spin–orbit coupling, and its ions at that structure, its Hartree–Fock orbitals and its dipole in small fields, in PySCF, 5 runs (1 to 3 atoms): 18 to 1,218 s each on 4 vCPUs (AMD EPYC).", "CCSD(T) in a quadruple-zeta basis, in PySCF, 12 runs (2 to 3 atoms): 80 to 490 s each on 8 vCPUs (AMD EPYC, Intel Xeon).", "search over the ions' shapes, conformers and spins, with the learned potential OrbMol-v2 (3 atoms): 35 s on 4 vCPUs (AMD EPYC).", "ωB97X-D3(BJ) relaxations of a cation, with its vibrations, and its single points in four functionals and with spin–orbit coupling, in PySCF, 5 runs (1 to 3 atoms): 7 to 1,080 s each on 4 vCPUs (AMD EPYC).", "ωB97X-D3(BJ) relaxations of an anion, with its vibrations, and its single points in four functionals and with spin–orbit coupling, in PySCF, 5 runs (1 to 3 atoms): 10 to 928 s each on 4 vCPUs (AMD EPYC).", "CCSD(T) in a quadruple-zeta basis, in PySCF, 6 runs (1 atoms): 5 to 16 s each on 4 vCPUs (AMD EPYC)."]}